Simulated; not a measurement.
{"formula": "Pu3I3Cl5", "space_group": "P-62m", "property": "relaxed structure and formation energy", "method": {"name": "r²SCAN+U (U = 1 eV on Pu)", "program": "dft", "known_error": "On 18 oxides and halides of Np and Pu in our tests, each left out of the fit of its elements' energies, it missed measured formation enthalpies by 0.04 eV per atom on average, but, partly against estimated enthalpies, it put some halides 0.05 to 0.27 too low."}, "notes": ["A learned potential took the relaxation's first steps, and DFT finished it. No distortion of lower symmetry was looked for, except any that an order of spins or orbitals brings, so the crystal may be unstable against one.", "The values with spin–orbit coupling rest on a further run, with no atom moved and the spins started along c. All the others leave it out.", "The hull is built from a list of measured and predicted phases of these elements, in the same method. Most of those were relaxed by a learned potential and then loosely by DFT, which in a few left the potential's cell as it was.", "The energies of the metals with a U, and of O₂, F₂ and Cl₂, each have a shift that is fitted to measured formation enthalpies.", "The density takes Pu's mass number as 244.", "The states at the Fermi level are averaged over about 0.1 eV.", "A label such as Cl1 counts that element's sites, in the structure's order.", "The formation energy is relative to Pu's fitted energy, solid I₂ and Cl₂'s fitted energy.", "Our list of phases has no other structure of this formula, so none was compared.", "In our tests, r²SCAN+U put plutonium's dihalides, Pu₂Cl₅ and Pu₂Br₅ 40 to 110 meV per atom below mixtures of the metal and the trihalide. That is doubtful, since a study of the phase diagram of Pu and PuCl₃ found no lower chloride (Los Alamos report LADC-5728).", "The moments on plutonium are the spins alone, without the orbital moment, which opposes the spin and is usually as large or larger. The real moments on plutonium, and their order, may be quite different, and in many such metals they vanish. With five 5f electrons plutonium's real moment is about 1 μB at most, and with six it is zero, so a larger spin here doesn't mean a larger real moment.", "Plutonium has no stable isotope, so this crystal is radioactive.", "The formation energy isn't corrected for spin–orbit coupling.", "r²SCAN+U can choose the wrong magnetic order, or give one to a crystal that really has none."], "caution": "Some of these results are doubtful; see the notes after them.", "values": {"formation_energy_eV_per_atom": -2.04, "energy_above_hull_meV_per_atom": 61, "band_gap_eV": 0.0, "states_at_fermi_level_per_eV_per_atom": 0.97, "unenhanced_sommerfeld_coefficient_mJ_per_K2_per_mol_of_atoms": 2.28, "density_g_per_cm3": 5.15, "volume_Å3_per_atom": 37.83, "magnetic_order": "ferromagnetic", "kind_of_order_is_decided_in_this_method": false, "net_moment_μB_per_formula_unit": 16.0, "band_gap_with_spin_orbit_eV": 0.0, "states_at_fermi_level_with_spin_orbit_per_eV_per_atom": 0.94, "dimensions_of_bonding": 3, "is_polar": false, "nearest_neighbours_Å": {"Pu–Cl": 2.82, "Pu–I": 3.12}, "neighbours": {"Pu": "5 Cl (2 at 2.82, 2 at 2.83 and 1 at 3.37 Å) and 2 I at 3.12 Å [PuCl₅I₂ pentagonal bipyramid]", "I": "2 Pu at 3.12 Å (171° apart)", "Cl1": "3 Pu at 2.83 Å", "Cl2": "3 Pu (2 at 2.82 and 1 at 3.37 Å, the nearest two 151° apart)"}, "lowest_mixture_of_other_formulas": [{"formula": "Pu2Cl5", "space_group": "C2/c", "share_of_atoms": 0.636, "formation_energy_eV_per_atom": -2.451, "structure_is_from": "OQMD"}, {"formula": "PuI3", "space_group": "R-3", "share_of_atoms": 0.364, "formation_energy_eV_per_atom": -1.49, "structure_is_from": "Alexandria"}], "energy_above_that_mixture_meV_per_atom": 61}, "structure": {"cell": {"a": 8.793, "c": 6.215}, "sites": [["Pu", "3f", 0.3586, 0, 0], ["I", "3g", 0.3867, 0, 0.5], ["Cl", "2c", "1/3", "2/3", 0], ["Cl", "3f", 0.7418, 0, 0]], "relaxed_in": "r²SCAN+U (U = 1 eV on Pu)", "before_relaxation": {"source": "a calculated one from the Alexandria database", "space_group": "P-62m", "cell": {"a": 8.769, "c": 6.186}, "sites": [["Pu", "3f", 0.358, 0, 0], ["I", "3g", 0.375, 0, 0.5], ["Cl", "2c", "1/3", "2/3", 0], ["Cl", "3f", 0.744, 0, 0]]}}, "notes_on_the_results": {"notes": ["Through its 2 I and 5 Cl, Pu shares edges with 4 Pu, and corners with 4 Pu.", "The magnetic order is undecided, since the lowest states are too close to rank with confidence.", "Occupations of the f shells' natural orbitals, out of 1 for each spin, with U = 1 eV on Pu: Pu, majority 1.00, 0.99 × 4, 0.37, 0.05 and minority 0.03, 0.02 × 2, 0.01 × 3, 0.00. These 5f orbitals are found without spin–orbit coupling, which would mix them, so the real states are combinations of them.", "The electrons with a U may settle in several states, and this is the lowest that a search found in this cell.", "The crystal comes out as a metal with its U, which suits insulators: a U favours moments, and an order of charges or orbitals that would open a gap can be missed."]}, "run_times": {"relaxation_and_ground_state": ["The learned potential PET-OMat, first guess at the structure, which DFT may not use (11 atoms): 15 s on 4 vCPUs (Intel Xeon).", "r²SCAN+U single point, 7 runs (11 atoms, spin-polarised): from 58 s (3×3×3 k-mesh, light settings) to 5.9 min (96 k-points, light settings) on 4 vCPUs (Intel Xeon), summing to 18 min.", "r²SCAN+U single point, 7 runs (spin-polarised, light settings): from 32 s to 17 min (both of those: 22 atoms, 48 k-points) on 16 vCPUs (Intel Xeon), summing to 36 min.", "r²SCAN+U search for the lowest filling of the orbitals, 2 runs (11 atoms, 12 k-points, spin-polarised, light settings): 38 to 54 s each on 4 vCPUs (Intel Xeon).", "r²SCAN+U relaxation, 4 runs (spin-polarised): from 3.0 min (11 atoms, 288 k-points, 2 steps) to 1.8 h (22 atoms, 144 k-points, 3 steps) on 16 vCPUs (Intel Xeon), summing to 2.1 h.", "r²SCAN+U single point with band energies, 2 runs (11 atoms, 288 k-points, spin-polarised): 70 s (bands at 78 k-points) and 2.3 min (bands at 8 k-points) on 16 vCPUs.", "r²SCAN+U single point with density of states (11 atoms, 80 k-points, 640-point k-mesh for the density of states, spin-polarised): 66 s on 16 vCPUs (Intel Xeon).", "r²SCAN+U+SOC single point with density of states (11 atoms, 80 k-points, 640-point k-mesh for the density of states): 9.1 min on 16 vCPUs (Intel Xeon).", "Together these used 48 vCPU-hours."]}}